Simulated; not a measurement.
{"formula": "Nb3CTe3", "space_group": "P2_1/m", "property": "optical response and colour of a metal", "method": {"name": "r²SCAN", "program": "dft", "known_error": "In our tests on 21 metals, its reflectance near 633 nm missed the measured one by 4 percentage points in the median, but by 19 to 28 in copper, TiN and AuAl₂, and in an earlier test by 38 in VN."}, "notes": ["The spectrum is that of independent particles, without local fields or spin–orbit coupling. The free electrons' damping isn't calculated, but taken as 0.1 eV. The transitions between bands are smeared by 0.1 eV, and their lifetimes, which would smooth peaks and dips, are left out.", "A reflectance is a flat surface's at normal incidence, and the colour is that of its mirror reflection in daylight. They and ε are means over polarisations. The film is free-standing and has that mean ε, and the sunlight is AM1.5G. The sphere is far smaller than the wavelength, and a value for a range is a mean over photon energy.", "The lowest plasmon is taken as the first energy at which ε₁ rises through zero with an ε₂ under 2, or under 5 if that zero is sharp. The strongest peak of energy loss can lie far higher. Over 8 eV ε₁ often grazes zero, so the plasmon can be many eV wide, and another zero could have counted. Its energy hasn't been tested against measurement."], "values": {"unscreened_plasma_energy_of_free_electrons_eV": 2.5, "least_unscreened_plasma_energy_over_polarisations_eV": 1.75, "polarisation_of_plasmon_and_onset": "in the direction in which the crystal conducts best", "lowest_plasmon_eV": 19.37, "interband_onset_eV": null, "reflectance_percent": {"450 nm": 42, "550 nm": 46, "633 nm": 46, "650 nm": 46}, "permittivity_at_633_nm": {"ε1": 4.9, "ε2": 16}, "interband_ε2": {"0.5 eV": 45, "0.75 eV": 42, "1 eV": 29, "1.25 eV": 23, "1.5 eV": 20, "2 eV": 16, "3 eV": 13, "5 eV": 10}, "colour_CIELAB": {"L*": 73, "a*": 0, "b*": 4, "C*": 4}, "sunlight_absorbed_by_an_opaque_piece_percent": 50, "daylight_through_a_10_nm_film_percent": 30, "width_of_hyperbolic_range_eV": 0.0, "absorption_of_a_small_sphere_in_water_um2_per_um3": {"400 to 700 nm": 14, "700 to 1350 nm": 6.1}, "mean_interband_ε2_from_800_to_2500_nm": 31}, "structure": {"cell": {"a": 7.793, "b": 3.513, "c": 10.85, "beta": 91.89}, "sites": [["Nb", "2e", 0.0809, 0.25, 0.4049], ["Nb", "2e", 0.1212, 0.25, 0.8041], ["Nb", "2e", 0.7131, 0.25, 0.3803], ["C", "2e", 0.1034, 0.25, 0.6045], ["Te", "2e", 0.1355, 0.25, 0.1291], ["Te", "2e", 0.6148, 0.25, 0.6249], ["Te", "2e", 0.6177, 0.25, 0.1314]], "relaxed_in": "r²SCAN", "starting_structure": "a calculated one from the Alexandria database"}, "ground_state": {"method": "r²SCAN", "program": "dft", "energy_above_hull_meV_per_atom": 56, "magnetic_order": "none"}, "notes_on_the_results": {"notes": ["The free electrons' plasma energy is 2.50 eV (3.3 along b, 2.2 at 22° from c and 1.8 at 20° from a). The plasmon is given for light polarised in the direction in which the crystal conducts best. That polarisation's ε₁ first rises through zero at 1.66 eV, but with an ε₂ of 16 that is too damped to count as a plasmon. The lowest zero that is sharp, or has little loss, is the plasmon at 19.37 eV.", "For light polarised in the direction in which the crystal conducts best, the ε₂ of the transitions between bands is already over 1 at 0.3 eV, the lowest energy that is looked at, so no onset is given. A clear window, in which it stays under 1 just above the plasmon, is looked for only where the plasmon lies under 5 eV.", "At 633 nm, depending on the polarisation, the reflectance runs from 45 to 49%, a contrast of 4 points.", "The absorption of a small sphere of it in water has no strong, clear peak between 0.5 and 5 eV, but rises to 45 μm² per μm³ by 5 eV. The sphere's plasmon needs ε₁ near −3.5 and a small ε₂.", "From 0.3 eV, the lowest energy that is looked at, to 1.65 eV, ε₁ is negative for one polarisation and positive for another, and that is the widest of several such stretches. But to count as hyperbolic it has to be larger in size than ε₂ in both, and no such range is 0.05 eV wide. Within that stretch it comes nearest at 0.33 eV, where ε is −44 + 87i along b and 23 + 42i at 27° from a."]}, "run_times": {"this_property": ["r²SCAN single point with independent-particle optics (14 atoms, 192 k-points, 48-point k-mesh for the optics, 207 bands, k·p interpolation between the k-points): 39 s on 16 vCPUs (AMD EPYC)."]}}